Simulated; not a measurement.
{"formula": "Ca4Zn3FeSi8O24", "space_group": "P1", "property": "relaxed structure and formation energy", "method": {"name": "r²SCAN+U (U = 2.5 eV on Fe)", "program": "dft", "known_error": "On oxides and halides with a U in our tests, it missed measured formation enthalpies by 0.03 eV per atom and volumes by 1% on average. Its competing phases and elements may have used any of our builds. Put on one zero, their energies agreed within 0.13 meV per atom in nine of ten, but about one magnetic run in fifty ended in another state."}, "notes": ["A learned potential took the relaxation's first steps, and DFT finished it. No distortion of lower symmetry was looked for, except any that an order of spins or orbitals brings, so the crystal may be unstable against one.", "The hull is built from a list of measured and predicted phases of these elements, in the same method. Most of those were relaxed by a learned potential and then loosely by DFT, which in a few left the potential's cell as it was.", "The energies of the metals with a U, and of O₂, F₂ and Cl₂, each have a shift that is fitted to measured formation enthalpies.", "A label such as Ca1 counts that element's sites, in the structure's order.", "In our tests on oxides, the gap in r²SCAN with a U missed measured ones by 0.5 eV on average, and was about as often too wide as too narrow.", "r²SCAN+U can choose the wrong magnetic order, or give one to a crystal that really has none."], "caution": "Some of these results are doubtful; see the notes after them.", "structure": {"cell": {"a": 5.259, "b": 6.633, "c": 13.322, "alpha": 90.73, "beta": 101.26, "gamma": 101.46}, "sites": [["Ca", "1a", 0, 0, 0], ["Ca", "1a", 0.2006, 0.3996, 0.7031], ["Ca", "1a", 0.4941, 0.9955, 0.5009], ["Ca", "1a", 0.7018, 0.3973, 0.2007], ["Zn", "1a", 0.3048, 0.6044, 0.3038], ["Zn", "1a", 0.3976, 0.7935, 0.8988], ["Zn", "1a", 0.8031, 0.6051, 0.805], ["Fe", "1a", 0.8966, 0.7908, 0.3976], ["Si", "1a", 0.0606, 0.5061, 0.0413], ["Si", "1a", 0.1408, 0.8932, 0.6638], ["Si", "1a", 0.2369, 0.0778, 0.253], ["Si", "1a", 0.4682, 0.3206, 0.9486], ["Si", "1a", 0.5563, 0.5037, 0.542], ["Si", "1a", 0.6427, 0.8913, 0.1602], ["Si", "1a", 0.7328, 0.0788, 0.7553], ["Si", "1a", 0.9653, 0.3185, 0.4494], ["O", "1a", 0.0599, 0.6726, 0.9549], ["O", "1a", 0.0819, 0.5867, 0.1563], ["O", "1a", 0.1188, 0.81, 0.5495], ["O", "1a", 0.1417, 0.727, 0.7505], ["O", "1a", 0.2395, 0.9053, 0.3361], ["O", "1a", 0.2685, 0.3285, 0.5182], ["O", "1a", 0.2917, 0.3689, 0.0359], ["O", "1a", 0.3346, 0.0903, 0.9076], ["O", "1a", 0.3678, 0.3087, 0.2941], ["O", "1a", 0.4137, 0.0308, 0.1657], ["O", "1a", 0.428, 0.0693, 0.6876], ["O", "1a", 0.4706, 0.4941, 0.8657], ["O", "1a", 0.5507, 0.6682, 0.455], ["O", "1a", 0.5817, 0.5851, 0.6571], ["O", "1a", 0.6207, 0.8114, 0.0453], ["O", "1a", 0.6402, 0.723, 0.2456], ["O", "1a", 0.7305, 0.9043, 0.8378], ["O", "1a", 0.7727, 0.3306, 0.017], ["O", "1a", 0.7862, 0.3658, 0.5355], ["O", "1a", 0.8362, 0.0867, 0.4092], ["O", "1a", 0.8675, 0.3089, 0.7967], ["O", "1a", 0.9093, 0.0305, 0.6682], ["O", "1a", 0.9312, 0.066, 0.1854], ["O", "1a", 0.9673, 0.4909, 0.3655]], "relaxed_in": "r²SCAN+U (U = 2.5 eV on Fe)", "before_relaxation": {"source": "a calculated one from the Materials Project", "space_group": "P1", "cell": {"a": 5.319, "b": 6.755, "c": 13.474, "alpha": 90.56, "beta": 101.15, "gamma": 101.62}, "sites": [["Ca", "1a", 0, 0, 0], ["Ca", "1a", 0.2014, 0.403, 0.7014], ["Ca", "1a", 0.5005, 1, 0.4997], ["Ca", "1a", 0.7014, 0.4026, 0.2014], ["Zn", "1a", 0.3033, 0.6069, 0.3036], ["Zn", "1a", 0.3981, 0.7962, 0.8981], ["Zn", "1a", 0.8033, 0.6068, 0.8034], ["Fe", "1a", 0.8978, 0.7952, 0.3979], ["Si", "1a", 0.0605, 0.5076, 0.0401], ["Si", "1a", 0.1412, 0.8957, 0.6617], ["Si", "1a", 0.234, 0.0809, 0.2536], ["Si", "1a", 0.468, 0.3227, 0.9477], ["Si", "1a", 0.5599, 0.507, 0.5403], ["Si", "1a", 0.6408, 0.8956, 0.1611], ["Si", "1a", 0.7335, 0.0804, 0.7538], ["Si", "1a", 0.9681, 0.323, 0.4477], ["O", "1a", 0.0588, 0.6739, 0.9538], ["O", "1a", 0.0821, 0.5871, 0.1549], ["O", "1a", 0.1186, 0.8166, 0.5468], ["O", "1a", 0.1426, 0.729, 0.7477], ["O", "1a", 0.2341, 0.9085, 0.3364], ["O", "1a", 0.2721, 0.3332, 0.5164], ["O", "1a", 0.2908, 0.3704, 0.0347], ["O", "1a", 0.3351, 0.0933, 0.9079], ["O", "1a", 0.3665, 0.3101, 0.2934], ["O", "1a", 0.4108, 0.0326, 0.1666], ["O", "1a", 0.4291, 0.0695, 0.6852], ["O", "1a", 0.4695, 0.4953, 0.8645], ["O", "1a", 0.5564, 0.6731, 0.4545], ["O", "1a", 0.5821, 0.5871, 0.655], ["O", "1a", 0.6193, 0.8159, 0.0465], ["O", "1a", 0.6432, 0.729, 0.2473], ["O", "1a", 0.7319, 0.9077, 0.8369], ["O", "1a", 0.7724, 0.3335, 0.0163], ["O", "1a", 0.7909, 0.3707, 0.5348], ["O", "1a", 0.8354, 0.0943, 0.4083], ["O", "1a", 0.8663, 0.3097, 0.7935], ["O", "1a", 0.9106, 0.0326, 0.6668], ["O", "1a", 0.9291, 0.0694, 0.1852], ["O", "1a", 0.9692, 0.4941, 0.3641]]}}, "values": {"formation_energy_eV_per_atom": -2.954, "energy_above_hull_meV_per_atom": 8, "band_gap_eV": 2.97, "density_g_per_cm3": 3.8, "volume_Å3_per_atom": 11.15, "magnetic_order": "ferromagnetic", "kind_of_order_is_decided_in_this_method": false, "net_moment_μB_per_formula_unit": 4.0, "dimensions_of_bonding": 3, "is_polar": true, "nearest_neighbours_Å": {"Si–O": 1.59, "Fe–O": 2.06, "Zn–O": 2.06, "Ca–O": 2.32}, "neighbours": {"Ca1, Ca2, Ca3 and Ca4": "8 O at 2.32 to 2.77 Å", "Zn1, Zn2 and Zn3": "6 O at 2.06 to 2.17 Å [ZnO₆ octahedron, angles 81 to 94°]", "Fe": "6 O at 2.06 to 2.19 Å [FeO₆ octahedron, angles 81 to 94°]", "Si1, Si2, Si3, Si4, Si5, Si6, Si7 and Si8": "4 O at 1.59 to 1.69 Å [SiO₄ tetrahedron, angles 103 to 118°]", "O1, O4, O12 and O17": "1 Si at 1.60 to 1.61 Å, 2 Zn at 2.07 to 2.17 Å and 1 Ca at 2.34 to 2.35 Å", "O2, O8, O9, O14, O15 and O21": "1 Si at 1.59 Å, 1 Zn at 2.06 to 2.07 Å (Si–O–Zn 144 to 145°) and 1 Ca at 2.32 to 2.33 Å", "O3 and O20": "1 Si at 1.59 Å, 1 Fe at 2.06 to 2.12 Å and 1 Ca at 2.32 to 2.35 Å", "O5, O13, O16 and O24": "1 Si at 1.60 to 1.61 Å, 1 Fe at 2.13 to 2.19 Å, 1 Zn at 2.08 to 2.16 Å and 1 Ca at 2.33 to 2.36 Å", "O6, O7, O10, O11, O18, O19, O22 and O23": "2 Si at 1.67 to 1.69 Å (136 to 137° apart) and 2 Ca at 2.58 to 2.77 Å"}, "shortest_distances_of_other_pairs_Å": {"Ca–Si": 3.1, "Si–Si": 3.1, "Zn–Fe": 3.11, "Zn–Zn": 3.12, "Ca–Fe": 3.19, "Ca–Zn": 3.2, "Zn–Si": 3.22, "Fe–Si": 3.26}, "lowest_mixture_of_other_formulas": [{"formula": "CaSiO3", "space_group": "P-1", "share_of_atoms": 0.375, "formation_energy_eV_per_atom": -3.365, "structure_is_from": "the Materials Project"}, {"formula": "Zn2SiO4", "space_group": "R-3", "share_of_atoms": 0.263, "formation_energy_eV_per_atom": -2.347, "structure_is_from": "the Materials Project"}, {"formula": "CaFeSi2O6", "space_group": "C2/c", "share_of_atoms": 0.25, "formation_energy_eV_per_atom": -2.93, "structure_is_from": "the Materials Project"}, {"formula": "SiO2", "space_group": "P3_221", "share_of_atoms": 0.113, "formation_energy_eV_per_atom": -3.12, "structure_is_from": "the Materials Project"}], "energy_above_that_mixture_meV_per_atom": 8}, "notes_on_the_results": {"notes": ["Another state ties with parallel spins, which are shown by convention.", "The lowest orders that were compared lie within 1 meV per magnetic atom of each other, so in this method the crystal would order only below about 10 K, if at all, unless other pairs of spins couple more strongly.", "Through their 8 O, Ca1 and Ca2 each share edges with 2 Ca, 3 Zn and 4 Si, and corners with 4 Si. Through its 8 O, Ca3 shares edges with 2 Ca, 1 Zn, 2 Fe and 4 Si, and corners with 4 Si. Through its 8 O, Ca4 shares edges with 2 Ca, 2 Zn, 1 Fe and 4 Si, and corners with 4 Si. Through its 6 O, Zn1 shares edges with 3 Ca and 2 Fe, and corners with 6 Si. Through their 6 O, Zn2 and Zn3 each share edges with 3 Ca and 2 Zn, and corners with 6 Si. Through its 6 O, Fe shares edges with 3 Ca and 2 Zn, and corners with 6 Si. Through its 4 O, each Si shares edges with 2 Ca, and corners with 2 Ca, 1 to 3 Zn, 0 to 2 Fe and 2 Si (Si–O–Si 136 to 137°).", "The formation energy is relative to fcc Ca, hcp Zn, Fe's fitted energy, diamond Si and O₂'s fitted energy.", "No other structure of this formula was found to lie lower.", "The magnetic order is undecided, since the lowest states are too close to rank with confidence.", "Occupations of the d shells' natural orbitals, out of 1 for each spin, with U = 2.5 eV on Fe: Fe, majority 1.00 × 3, 0.99 × 2 and minority 0.99, 0.11, 0.08, 0.03 × 2.", "The electrons with a U may settle in several states, and this is the lowest that a search found in this cell.", "Whether the band gap is direct is left open, since the calculated cell is nearly 2 copies of a smaller one, whose bands it folds together."]}, "run_times": {"relaxation_and_ground_state": ["The learned potential PET-OMat, first guess at the structure, which DFT may not use (40 atoms): 21 s on 4 vCPUs (AMD EPYC).", "r²SCAN+U single point, 22 runs: from 11 s (40 atoms, 24 k-points, light settings) to 2.9 min (80 atoms, 48 k-points, spin-polarised) on 16 vCPUs, summing to 18 min.", "r²SCAN+U search for the lowest filling of the orbitals, 2 runs (40 atoms, 6 k-points, spin-polarised, light settings): 2.3 to 7.0 min each on 4 vCPUs (AMD EPYC).", "r²SCAN+U relaxation (40 atoms, 24 k-points, spin-polarised, 11 steps): 2.5 min on 16 vCPUs (AMD EPYC).", "r²SCAN+U single point with band energies, 2 runs (40 atoms, 96 k-points, spin-polarised): 1.9 min (bands at 37 k-points) and 5.0 min (bands at 107 k-points) on 16 vCPUs.", "Together these used 8.0 vCPU-hours."]}}